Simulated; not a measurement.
{"formula": "Ca4CuGa", "space_group": "I422", "property": "electric field gradients and quadrupole couplings", "method": {"name": "r²SCAN", "program": "dft", "known_error": "In our tests on 74 crystals, 83 quadrupole couplings of various elements lay typically 10% from the measured ones, and within 25% four times in five, though small ones can be far off."}, "notes": ["The gradients are for atoms at rest. Vzz is the tensor's principal value of largest size. A coupling is the size of eQVzz/h, for the isotope's tabulated quadrupole moment Q (Stone, IAEA, INDC(NDS)-0833, 2021)."], "caution": "Some of these results are doubtful; see the notes after them.", "values": {"sites": {"Ca": {"Vzz_1e21_V_per_m2": 2.63, "asymmetry": 0.78, "isotope": "43Ca", "quadrupole_coupling_size_MHz": 2.59, "highest_NQR_line_MHz": 0.52}, "Cu": {"Vzz_1e21_V_per_m2": -1.74, "asymmetry": 0.0, "Vzz_axis": "along c (towards a neighbouring Ga)", "isotope": "63Cu", "quadrupole_coupling_size_MHz": 9.25, "highest_NQR_line_MHz": 4.62}, "Ga": {"Vzz_1e21_V_per_m2": 5.46, "asymmetry": 0.0, "isotope": "69Ga", "quadrupole_coupling_size_MHz": 22.6, "highest_NQR_line_MHz": 11.3}}}, "structure": {"cell": {"a": 7.368, "c": 6.589}, "sites": [["Ca", "8j", 0.3197, 0.8197, 0.25], ["Cu", "2a", 0, 0, 0], ["Ga", "2b", 0, 0, 0.5]], "relaxed_in": "r²SCAN", "starting_structure": "a calculated one from the Alexandria database"}, "ground_state": {"method": "r²SCAN", "program": "dft", "energy_above_hull_meV_per_atom": 87, "magnetic_order": "none"}, "notes_on_the_results": {"notes": ["At Cu, a coarser mesh of k-points changes the gradient by 5%.", "By Löwdin's projections, Cu's d orbitals hold 9.78 electrons, and dxy + dx²−y² − (dxz + dyz)/2 − dz² is 0.00, with z along the axis of Vzz. These counts move charge from anions to cations, so they compare only between sites with like neighbours, and to about 0.03 electron. A positive imbalance makes Vzz more positive, but uneven p orbitals, which aren't counted, often outweigh it.", "At Ca and Ga, a coarser mesh of k-points may change the gradient by up to a quarter, or by 0.04 × 10²¹ V/m² where it is small."]}, "run_times": {"this_property": ["r²SCAN single point with electric field gradients (6 atoms, 13×13×13 k-mesh): 19 s on 16 vCPUs (Intel Xeon).", "r²SCAN single point with electric field gradients (6 atoms, 1,008 k-points): 41 s on 4 vCPUs (Intel Xeon).", "r²SCAN single point (6 atoms, 8×8×8 k-mesh): 12 s on 4 vCPUs (AMD EPYC).", "Together these used 8.6 vCPU-minutes."]}}